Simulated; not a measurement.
{"formula": "Cu3CdTi4O12", "space_group": "Im-3", "property": "relaxed structure and ground state", "method": {"name": "revPBE+D3", "program": "dft", "in_general": "The crystal is relaxed with density functional theory in a plane-wave PAW code, using revPBE+D3, with spin. That is revPBE, a GGA functional, with the D3(BJ) correction for dispersion forces. DFT starts from a learned potential's guess (PET-MAD or PET-OMat) where that lies near the starting structure, and from the starting structure too where the guess goes far. A few collinear magnetic orders are tried wherever a moment survives, and the relaxation keeps the starting symmetry unless such an order lowers it. All this is at 0 K, for perfectly ordered crystals, without zero-point energy, spin–orbit coupling or a Hubbard U."}, "structure": {"cell": {"a": 7.402}, "sites": [["Cu", "6b", 0, 0.5, 0.5], ["Cd", "2a", 0, 0, 0], ["Ti", "8c", 0.25, 0.25, 0.25], ["O", "24g", 0, 0.1784, 0.3047]], "relaxed_in": "revPBE+D3", "starting_structure": "a measured one from the Crystallography Open Database", "before_relaxation": {"space_group": "Im-3", "cell": {"a": 7.39}, "sites": [["Cu", "6b", 0, 0.5, 0.5], ["Cd", "2a", 0, 0, 0], ["Ti", "8c", 0.25, 0.25, 0.25], ["O", "24g", 0, 0.173, 0.306]]}}, "values": {"volume_Å3_per_atom": 10.14, "density_g_per_cm3": 5.62, "formation_energy_eV_per_atom": -1.959, "band_gap_eV": 0.53, "least_direct_gap_eV": 0.63, "magnetic_order": "antiferromagnetic", "net_spin_moment_μB_per_formula_unit": 0.0, "largest_atomic_spin_moment_μB": 0.55}, "measured": ["Measured at an unlisted temperature: a = 7.390 Å (Izvestiya Akademii Nauk SSSR, Neorganicheskie Materialy 27, 1991, 1991; COD 1536897). The relaxed volume is 0.5% larger. In the measured cell, the relaxed fractional coordinates put every atom within 0.05 Å of its measured place."], "notes_on_the_results": {"notes": ["Relaxed Cu₃CdTi₄O₁₂: space group Im-3, 20 atoms in the primitive cell, 10.14 Å³ per atom, 5.62 g/cm³", "Neighbours: Cu has 8 O (4 at 1.96 and 4 at 2.78 Å) [CuO₄ square, angles 85 to 95°; 4 more O at 3.28 Å]. Cd has 12 O at 2.61 Å [CdO₁₂ icosahedron]. Ti has 6 O at 1.97 Å [TiO₆ octahedron]. O has 2 Cu at 1.96 and 2.78 Å, 2 Ti at 1.97 Å and 1 Cd at 2.61 Å. The shortest Cu–Ti distance is 3.21 Å, Cd–Ti 3.21 Å, Cu–Cu 3.70 Å, Cu–Cd 3.70 Å and Ti–Ti 3.70 Å.", "Formation energy: −1.959 eV per atom, from fcc Cu (space group Fm-3m), hcp Cd (space group P6_3/mmc), ω-Ti (space group P6/mmm; revPBE+D3 puts this form 19 meV per atom lower than hcp Ti) and O₂ molecules.", "Magnetism: antiferromagnetic, with no net moment. Spins are opposed in all of the Cu–Cu pairs at 3.70 Å and in none at 5.23 Å. The spins form alternating (111) layers, 2.1 Å apart. The moments within atomic spheres, whose radii are about 0.4 of each atom's shortest bond and so grow with it, are Cu ±0.55, O ±0.07 μB.", "This is the lowest state found from five collinear starts. On the structure relaxed from parallel spins, rougher runs with fewer k-points give the states these energies in meV per Cu, by the share of Cu–Cu pairs that are opposed: this order (all at 3.70 Å), −14.2; 1/3 at 3.70 Å, −12.2; parallel, 0; 2/3 at 3.70 Å, +4.8. With the full k-points, and relaxed only where that promised a gain, this state lies 14.1 meV per Cu below parallel spins. This order promised next to none, so its structure is the one to which the parallel start relaxed. The list leaves out the state without moments, which lies at +126. In the list, the state at +4.8 is a metal.", "Band gap (revPBE+D3): 0.53 eV, indirect. The least direct gap is 0.63 eV. That is in the zone of the magnetic cell, which is twice as large as the crystal's primitive cell and folds its bands."]}, "run_times": {"this_calculation": ["revPBE+D3 single point, 7 runs: from 10 s (20 atoms, 4×4×4 k-mesh, light settings) to 50 s (40 atoms, 32 k-points, spin-polarised, light settings) on 4 vCPUs (Intel Xeon), summing to 2.6 min.", "revPBE+D3 single point (40 atoms, 108 k-points, spin-polarised): 21 s on 16 vCPUs (Intel Xeon).", "revPBE+D3 relaxation (20 atoms, 6×6×6 k-mesh, spin-polarised, 5 steps): 7 s on 16 vCPUs (AMD EPYC).", "revPBE+D3 single point with band energies, 3 runs (40 atoms, 108 k-points, spin-polarised): from 20 s (bands at 34 k-points) to 38 s (bands at 14 k-points) on 16 vCPUs, summing to 79 s.", "s-dftd3, D3 dispersion energies at several volumes (20 atoms): 2 s on 4 vCPUs (AMD EPYC).", "Together these used 39 vCPU-minutes."]}}